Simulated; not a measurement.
{"formula": "Tl2WCl6", "space_group": "I4/mmm", "property": "magnetic ground state among collinear orders", "method": {"name": "r²SCAN+U+rVV10 (U = 3 eV on W)", "program": "dft", "known_error": "On oxides and halides with a U in our tests, it told rightly whether a magnet has a net moment or is an antiferromagnet in 158 of 184, missed measured ordered moments by 0.3 μB on average, and gave an order to 10 of 11 that really have none. Its competing phases and elements may have used one too. Put on one zero, their energies agreed within 0.13 meV per atom in nine of ten, but about one magnetic run in fifty ended in another state."}, "notes": ["The moments are spins alone, and a site's is that within a sphere whose radius is about 0.4 of its atom's shortest bond. That holds only a third to three quarters of a 4d or 5d ion's spin.", "The values with spin–orbit coupling rest on a further run, with no atom moved and the spins started along c. All the others leave it out.", "The magnetic orders were compared without spin–orbit coupling, which is strong on W, and can change which is lowest.", "With a U, an order of the d orbitals can distort a crystal far more than it really does."], "caution": "Some of these results are doubtful; see the notes after them.", "values": {"magnetic_order": "antiferromagnetic", "kind_of_order_is_decided_in_this_method": true, "net_moment_μB_per_formula_unit": 0.0, "site_moments_μB": {"W": [1.24, -1.24]}, "with_spin_orbit": {"sizes_of_spin_moments_μB": {"W": 1.2}}, "without_it_on_the_same_k_points": {"sizes_of_spin_moments_μB": {"W": 1.24}}, "list_of_orders": [{"order": "the ground state's order (spins opposed in 2/3 of the W–W pairs at 6.92 Å and 2/3 at 6.94 Å)", "energy_meV_per_magnetic_atom": -4.8}, {"order": "spins opposed in none of the W–W pairs at 6.92 Å and all at 6.94 Å", "energy_meV_per_magnetic_atom": -3.8}, {"order": "spins opposed in 2/3 of the W–W pairs at 6.92 Å and 1/3 at 6.94 Å", "energy_meV_per_magnetic_atom": -3.5}, {"order": "parallel spins", "energy_meV_per_magnetic_atom": 0}]}, "structure": {"cell": {"a": 6.8, "c": 10.164}, "sites": [["Tl", "4d", 0, 0.5, 0.25], ["W", "2a", 0, 0, 0], ["Cl", "4e", 0, 0, 0.239], ["Cl", "8h", 0.2467, 0.2467, 0]], "relaxed_in": "r²SCAN+U+rVV10 (U = 3 eV on W)", "starting_structure": "a calculated one from the Materials Project"}, "ground_state": {"method": "r²SCAN+U+rVV10", "program": "dft", "energy_above_hull_meV_per_atom": 0}, "notes_on_the_results": {"notes": ["By their coarse meshes of k-points, the list's energies can be several meV off.", "The crystal's relaxation began in space group Fm-3m with 9 atoms in the primitive cell, and didn't keep that symmetry.", "Spins are parallel out to 6.80 Å, and opposed in all of the W–W pairs at 7.00 Å and in none at 9.62 Å. The spins form alternating (001) layers, 5.1 Å apart. In the usual cubic axes of the undistorted crystal, they are (100) layers.", "This is the lowest state found from five collinear starts. The list's distances and energies, per W, are from rougher runs with fewer k-points, on the structure to which parallel spins first relaxed. With the two compared states relaxed and with the full k-points, this state lies 7.5 meV per W below parallel spins. The list leaves out the state without moments, which lies at +1724.", "Parallel spins gain 10.3 meV per W by a distortion that changes the crystal's symmetry, to which an opposed order led, and the comparison allows for that.", "The electrons with a U may settle in several states, and this is the lowest that a search found in this cell. The orbitals with a U have less symmetry than the starting structure, and the atoms were free to follow. A run that starts from free atoms' orbitals, with high parallel spins, ends instead in a metal. Before DFT's relaxation, which may have begun from a structure that a learned potential had relaxed, that lies 44 meV per atom above the lowest state that a search of the orbitals finds.", "The gap in r²SCAN+U+rVV10 may be too narrow, but a U on Mo or W can also open a gap in a crystal that is really a metal."]}}